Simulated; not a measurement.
{"formula": "HfZr2Ni3PdAs4", "space_group": "Pm", "property": "relaxed structure and formation energy", "method": {"name": "r²SCAN", "program": "dft", "known_error": "On compounds other than oxides and halides in our tests, it missed measured formation enthalpies by 0.06 eV per atom and volumes by 1.6% on average. Its competing phases and elements may have used any of our builds. Put on one zero, their energies agreed within 0.13 meV per atom in nine of ten, but about one magnetic run in fifty ended in another state."}, "notes": ["A learned potential took the relaxation's first steps, and DFT finished it. No distortion of lower symmetry was looked for, except any that an order of spins or orbitals brings, so the crystal may be unstable against one.", "The values with spin–orbit coupling rest on a further run, with no atom moved. All the others leave it out.", "The hull is built from a list of measured and predicted phases of these elements, in the same method. Most of those were relaxed by a learned potential and then loosely by DFT, which in a few left the potential's cell as it was.", "In our tests the cohesive energies of 22 transition metals missed by 0.4 eV per atom on average, and a compound carries its elements' errors in proportion.", "The states at the Fermi level are averaged over about 0.1 eV.", "A label such as Zr1 counts that element's sites, in the structure's order.", "The formation energy is relative to hcp Hf, ω-Zr (lower in r²SCAN than its usual form), ferromagnetic fcc Ni, fcc Pd (ferromagnetic in r²SCAN, unlike the real metal; the moments lower that metal by about 10 meV per Pd atom) and black As (not its usual form).", "Our list of phases has no other structure of this formula, so none was compared."], "structure": {"cell": {"a": 6.441, "b": 3.832, "c": 7.401, "beta": 90.72}, "sites": [["Hf", "1a", 0, 0, 0], ["Zr", "1a", 0.4994, 0, 0.1353], ["Zr", "1b", 0.9433, 0.5, 0.6304], ["Ni", "1a", 0.6205, 0, 0.7593], ["Ni", "1b", 0.327, 0.5, 0.8722], ["Ni", "1b", 0.8281, 0.5, 0.2535], ["Pd", "1a", 0.097, 0, 0.38], ["As", "1a", 0.2484, 0, 0.6998], ["As", "1a", 0.6985, 0, 0.4454], ["As", "1b", 0.2162, 0.5, 0.1867], ["As", "1b", 0.7051, 0.5, 0.9377]], "relaxed_in": "r²SCAN", "before_relaxation": {"source": "a calculated one from the Open Quantum Materials Database", "space_group": "Pm", "cell": {"a": 6.456, "b": 3.852, "c": 7.472, "beta": 90.71}, "sites": [["Hf", "1a", 0, 0, 0], ["Zr", "1a", 0.499, 0, 0.1338], ["Zr", "1b", 0.9398, 0.5, 0.6306], ["Ni", "1a", 0.6179, 0, 0.758], ["Ni", "1b", 0.3234, 0.5, 0.8725], ["Ni", "1b", 0.8273, 0.5, 0.2527], ["Pd", "1a", 0.0965, 0, 0.3794], ["As", "1a", 0.2448, 0, 0.6985], ["As", "1a", 0.6946, 0, 0.4446], ["As", "1b", 0.2158, 0.5, 0.1882], ["As", "1b", 0.7048, 0.5, 0.9376]]}}, "values": {"formation_energy_eV_per_atom": -0.834, "energy_above_hull_meV_per_atom": 49, "cohesive_energy_eV_per_atom": 5.13, "band_gap_eV": 0.0, "states_at_fermi_level_per_eV_per_atom": 0.12, "unenhanced_sommerfeld_coefficient_mJ_per_K2_per_mol_of_atoms": 0.28, "density_g_per_cm3": 8.57, "volume_Å3_per_atom": 16.61, "magnetic_order": "none", "formation_energy_with_spin_orbit_eV_per_atom": -0.833, "band_gap_with_spin_orbit_eV": 0.0, "states_at_fermi_level_with_spin_orbit_per_eV_per_atom": 0.12, "dimensions_of_bonding": 3, "is_polar": true, "nearest_neighbours_Å": {"Ni–As": 2.35, "Pd–As": 2.52, "Zr–As": 2.62, "Hf–As": 2.73}, "neighbours": {"Hf": "5 As (4 at 2.73 and 1 at 2.75 Å), 1 Pd at 2.87 Å, 5 Ni (2 at 2.91 and 3 at 3.01 Å) and 4 Zr (3 at 3.36 and 1 at 3.39 Å)", "Zr1": "5 As (1 at 2.62, 2 at 2.68 and 2 at 2.76 Å), 5 Ni (1 at 2.90, 2 at 2.94 and 2 at 2.98 Å), 1 Pd at 3.18 Å and 2 Hf at 3.36 and 3.39 Å [1 more As at 3.59 Å]", "Zr2": "5 As (1 at 2.76, 2 at 2.79 and 2 at 2.82 Å), 2 Pd at 2.85 Å, 4 Ni (1 at 2.88, 2 at 2.99 and 1 at 3.03 Å) and 2 Hf at 3.36 Å [1 more As at 3.74 Å]", "Ni1": "4 As (1 at 2.38, 2 at 2.39 and 1 at 2.43 Å), 2 Ni at 2.83 Å, 3 Zr (1 at 2.90 and 2 at 2.99 Å) and 1 Hf at 3.01 Å", "Ni2": "4 As (2 at 2.35, 1 at 2.44 and 1 at 2.48 Å), 2 Ni at 2.83 Å, 3 Zr (2 at 2.94 and 1 at 3.03 Å) and 2 Hf at 3.01 Å [NiAs₄ tetrahedron, angles 96 to 117°]", "Ni3": "4 As (1 at 2.46, 2 at 2.53 and 1 at 2.55 Å), 2 Pd at 2.74 Å, 3 Zr (1 at 2.88 and 2 at 2.98 Å) and 2 Hf at 2.91 Å [NiAs₄ tetrahedron, angles 97 to 116°]", "Pd": "4 As (2 at 2.52, 1 at 2.55 and 1 at 2.62 Å), 2 Ni at 2.74 Å, 3 Zr (2 at 2.85 and 1 at 3.18 Å) and 1 Hf at 2.87 Å [PdAs₄ tetrahedron, angles 99 to 114°]", "As1": "3 Ni (2 at 2.35 and 1 at 2.43 Å), 1 Pd at 2.55 Å, 1 Hf at 2.75 Å and 2 Zr at 2.79 Å", "As2": "3 Ni (1 at 2.38 and 2 at 2.53 Å), 3 Zr (1 at 2.62 and 2 at 2.82 Å) and 1 Pd at 2.62 Å", "As3": "2 Ni at 2.44 and 2.55 Å, 2 Pd at 2.52 Å, 2 Zr at 2.68 Å and 2 Hf at 2.73 Å", "As4": "4 Ni (2 at 2.39, 1 at 2.46 and 1 at 2.48 Å), 2 Hf at 2.73 Å and 3 Zr at 2.76 Å"}, "shortest_distances_of_other_pairs_Å": {"Hf–Hf": 3.83, "Zr–Zr": 3.83, "Pd–Pd": 3.83}, "lowest_mixture_of_other_formulas": [{"formula": "Zr2Ni3As3", "space_group": "Pnma", "share_of_atoms": 0.623, "formation_energy_eV_per_atom": -0.861, "structure_is_from": "OQMD"}, {"formula": "Hf3Pd4As4", "space_group": "Pm", "share_of_atoms": 0.143, "formation_energy_eV_per_atom": -0.847, "structure_is_from": "OQMD"}, {"formula": "Hf3Ni3As4", "space_group": "I-43d", "share_of_atoms": 0.13, "formation_energy_eV_per_atom": -0.851, "structure_is_from": "Alexandria"}, {"formula": "ZrAs", "space_group": "P6_3/mmc", "share_of_atoms": 0.052, "formation_energy_eV_per_atom": -1.332, "structure_is_from": "the Materials Project"}, {"formula": "HfPd3", "space_group": "P6_3/mmc", "share_of_atoms": 0.052, "formation_energy_eV_per_atom": -0.881, "structure_is_from": "the Materials Project"}], "energy_above_that_mixture_meV_per_atom": 49}, "notes_on_the_results": {"notes": ["Through its 5 As, Hf shares edges with 2 Hf, 4 Zr, 5 Ni and 1 Pd, and corners with 4 Zr, 5 Ni and 3 Pd. Through its 5 As, Zr1 shares edges with 2 Hf, 2 Zr, 5 Ni and 1 Pd, and corners with 4 Hf, 4 Zr (Zr–As–Zr 134 to 135°), 5 Ni and 3 Pd. Through its 5 As, Zr2 shares edges with 2 Hf, 2 Zr, 4 Ni and 2 Pd, and corners with 4 Zr (Zr–As–Zr 134 to 135°) and 8 Ni. Through its 4 As, Ni1 shares edges with 1 Hf, 3 Zr and 2 Ni, and corners with 3 Hf, 5 Zr, 6 Ni (Ni–As–Ni 107 to 128°) and 2 Pd. Through its 4 As, Ni2 shares edges with 2 Hf, 3 Zr and 2 Ni, and corners with 2 Hf, 3 Zr, 4 Ni (Ni–As–Ni 109 to 119°) and 4 Pd. Through its 4 As, Ni3 shares edges with 2 Hf, 3 Zr and 2 Pd, and corners with 5 Zr and 8 Ni (Ni–As–Ni 98 to 128°). Through its 4 As, Pd shares edges with 1 Hf, 3 Zr and 2 Ni, and corners with 3 Hf, 3 Zr, 6 Ni and 2 Pd (Pd–As–Pd 99°).", "No lower state came from starting with parallel spins.", "It has no gap, as the valence and conduction bands overlap, by at least 0.38 eV.", "With spin–orbit coupling it has no gap, as the valence and conduction bands overlap by at least 0.36 eV. Without it there is none, as they overlap by at least 0.38 eV. The two overlaps come from different k-points, so a change in them needn't all be the coupling's."]}, "run_times": {"relaxation_and_ground_state": ["The learned potential PET-OMat, first guess at the structure, which DFT may not use (11 atoms): 13 s on 4 vCPUs (AMD EPYC).", "r²SCAN single point, 2 runs (11 atoms): 31 s (192 k-points, light settings) and 34 s (54 k-points, spin-polarised) on 4 vCPUs (Intel Xeon).", "r²SCAN single point, 3 runs (11 atoms): from 17 s (480 k-points) to 25 s (192 k-points, spin-polarised, light settings) on 16 vCPUs, summing to 60 s.", "r²SCAN relaxation (11 atoms, 210 k-points, 6 steps): 35 s on 16 vCPUs (Intel Xeon).", "r²SCAN single point with band energies, 3 runs (11 atoms, 240 k-points): from 27 s (bands at 25 k-points) to 94 s (bands at 1,109 k-points) on 16 vCPUs (Intel Xeon), summing to 3.0 min.", "r²SCAN single point with band energies (11 atoms, 240 k-points, bands at 20 k-points): 82 s on 4 vCPUs (Intel Xeon).", "r²SCAN single point with density of states (11 atoms, 96 k-points, 768-point k-mesh for the density of states): 29 s on 16 vCPUs (Intel Xeon).", "r²SCAN+SOC single point with density of states (11 atoms, 96 k-points, 768-point k-mesh for the density of states): 1.9 min on 16 vCPUs (Intel Xeon).", "r²SCAN+SOC single point with band energies (11 atoms, 96 k-points, bands at 16 k-points): 44 s on 16 vCPUs (Intel Xeon).", "Together these used 2.2 vCPU-hours."]}}